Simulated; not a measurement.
{"formula": "AgBi2NbO6", "space_group": "P2_1/c", "property": "band gap under pressure", "method": {"name": "r²SCAN, from cells of slightly less and more volume with the shape and atoms relaxed, at 0 K", "program": "dft", "known_error": "In our tests of r²SCAN on nine mostly stiff crystals without moments, the gap's dE/d ln V was on average 1.0 eV from the measured one and its dE/dP 7 meV per GPa, though a soft crystal's error per GPa can be many times that."}, "notes": ["The slopes leave out spin–orbit coupling, which can change them.", "The remaining notes are on the crystal's structure and ground state.", "r²SCAN puts Cu's and Ag's filled d levels too high, so such a compound's gap is typically 0.8 to 1.5 eV too narrow, and can close.", "With spin–orbit coupling a gap in r²SCAN is usually too narrow, so it needn't be nearer the real one than the gap without."], "caution": "The crystal's structure or ground state is in some doubt; see the notes after the results.", "values": {"gap_slope_with_pressure_meV_per_GPa": -19.6, "gap_slope_with_log_volume_eV": 1.3, "least_direct_gap_slope_with_log_volume_eV": 1.65, "hydrostatic_bulk_modulus_GPa": 66.2}, "structure": {"cell": {"a": 5.741, "b": 5.247, "c": 11.189, "beta": 119.11}, "sites": [["Ag", "2a", 0, 0, 0], ["Bi", "4e", 0.2074, 0.047, 0.7185], ["Nb", "2d", 0.5, 0, 0.5], ["O", "4e", 0.1566, 0.1959, 0.4229], ["O", "4e", 0.3021, 0.7653, 0.8663], ["O", "4e", 0.4175, 0.6733, 0.1371]], "relaxed_in": "r²SCAN", "starting_structure": "a calculated one from the Alexandria database"}, "ground_state": {"method": "r²SCAN", "program": "dft", "energy_above_hull_meV_per_atom": 51, "band_gap_eV": 2.22, "band_gap_with_spin_orbit_eV": 2.07, "magnetic_order": "none"}, "notes_on_the_results": {"notes": ["With 2% less and more volume (steps of 0.02 in ln V), and the shape and atoms relaxed, the pressure changes by +1.41 and −1.24 GPa, which is a bulk modulus of 66.2 GPa. Each 1% of volume changes a by 0.11%, b by 0.81% and c by 0.07%, and the angles too.", "The r²SCAN gap changes by −24 meV when squeezed and by +28 meV when stretched, so dE/d ln V is 1.30 eV and dE/dP is −19.6 meV per GPa.", "The least direct gap changes by −37 meV when squeezed and by +29 meV when stretched, so its dE/d ln V is 1.65 eV and its dE/dP is −24.9 meV per GPa.", "The remaining notes are on the crystal's structure and ground state.", "The crystal's relaxation moved far from the starting structure."]}, "run_times": {"this_property": ["r²SCAN relaxation in a fixed cell, 9 runs (20 atoms, 128 k-points): from 11 s (1 step) to 42 s (6 steps) on 16 vCPUs (AMD EPYC), summing to 3.9 min.", "r²SCAN single point with band energies, 3 runs (20 atoms, 36 k-points): from 7 s (bands at 27 k-points) to 8 s (bands at 44 k-points) on 16 vCPUs (AMD EPYC), summing to 22 s.", "Together these used 68 vCPU-minutes."]}}